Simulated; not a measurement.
{"formula": "Y2Si2O7", "space_group": "C2/m", "property": "point defect", "of": {"defect": "Ni on Y's site"}, "method": {"name": "HSE06 supercell at one k-point, with the atoms held where r²SCAN left them after a search in PBEsol, and corrected for its size", "program": "VASP 6.6.1, with our DFT code for the band gap and the permittivities, and pydefect 0.10.1 for the correction", "known_error": "Twelve levels of V to Ni in five semiconductors, none an oxide or halide, lay 0.2 eV too near the valence band on average and up to 0.75."}, "notes": ["Charges from +1 to −3 were calculated, in a supercell of 66 atoms whose images lie 9.5 Å apart. There, at one mean-value k-point, away from Γ, VASP relaxed 24 defect structures with PBEsol, and then, with r²SCAN, the best at each charge that the defect held. A relaxation stops, often at its first step in the second functional, once it is predicted to gain under 4 meV more in the first or 8 meV in the second, and that gain is counted. One that runs out of steps may have up to 50 meV left. The size correction (after Kumagai and Oba) uses a static permittivity of 8.1 to 9.4 by axis.", "VASP then ran HSE06 on six of the defect's structures and on the perfect cell, with the atoms held. Those are the states that were stable in r²SCAN or might become so, and the hybrid hasn't tested any other charge. The valence-band top is the perfect cell's highest level, moved by r²SCAN's step from its k-point to the true top, and the gap of 6.6 eV is HSE06's by our DFT code.", "Where Ni has a partly filled d or f shell, its levels are less sure, since its structures and spins are r²SCAN's, and a hybrid too can misplace such a shell.", "Only the nearest neighbours are listed, so longer bonds may be left out.", "The remaining notes are on the crystal's structure and ground state.", "The gap in r²SCAN is typically 20 to 30% too narrow, by our tests."], "caution": "Some of these results are doubtful; see the notes after them.", "structure": {"cell": {"a": 6.884, "b": 8.992, "c": 4.732, "beta": 101.8}, "sites": [["Y", "4g", 0, 0.3065, 0], ["Si", "4i", 0.2179, 0, 0.4128], ["O", "2c", 0, 0, 0.5], ["O", "4i", 0.3798, 0, 0.7144], ["O", "8j", 0.2357, 0.1489, 0.2224]], "relaxed_in": "r²SCAN", "starting_structure": "a measured one from the Crystallography Open Database"}, "values": {"host_band_gap_eV": 6.59, "stable_charges": [0, -1, -2], "transition_levels": [{"charges": "0/-1", "above_valence_band_eV": 0.86, "below_conduction_band_eV": 5.73}, {"charges": "-1/-2", "above_valence_band_eV": 5.53, "below_conduction_band_eV": 1.06}]}, "ground_state": {"method": "r²SCAN", "program": "our DFT code", "energy_above_hull_meV_per_atom": 0, "magnetic_order": "none"}, "notes_on_the_results": {"notes": ["As the Fermi level rises through the gap, the defect's charge goes from 0 to −1, then −2. (0/−1) lies 0.86 eV above the valence-band top and 5.73 eV below the conduction-band bottom. (−1/−2) lies 5.53 eV above the valence-band top and 1.06 eV below the conduction-band bottom. No positive state was found to be stable in the gap (though the crossing (+1/0) lies only 0.02 eV inside the valence band).", "Counting from the valence-band top, the study from r²SCAN's energies, in the same gap, has (+1/0) at 0.86 eV; (0/−1) at 1.55 eV; (−1/−2) at 5.51 eV; (−2/−3) at 6.56 eV.", "At a charge of −1, with two unpaired electrons and 90% of the atoms' spin on one Ni, it has 6 O at 2.08 to 2.26 Å, where Y had 6 O at 2.25 to 2.32 Å. At a charge of −2, with one unpaired electron and 95% of the atoms' spin on one Ni, it has 4 O at 2.14 to 2.18 Å, where Y had 6 O at 2.25 to 2.32 Å, and 4 O atoms have moved 0.7 to 0.9 Å away from the defect's site. At a charge of 0, with three unpaired electrons and 73% of the atoms' spin on one Ni, it has 6 O at 2.03 to 2.22 Å, where Y had 6 O at 2.25 to 2.32 Å.", "HSE06 often makes so wide a gap too narrow, by a few tenths of an eV or, in the widest, by over 2 eV, so levels may lie further from one edge or both than is given, and one just inside the true gap may be missed."]}, "run_times": {"this_property": ["Our DFT code, r²SCAN single point (11 atoms, 75 k-points): 4 s on 4 vCPUs (AMD EPYC).", "Our DFT code, HSE06 single point with band energies (11 atoms, 36 k-points, bands at 2 k-points): 18 s on 16 vCPUs (AMD EPYC).", "Our DFT code, r²SCAN single point with band energies (11 atoms, 150 k-points, bands at 4 k-points): 4 s on 4 vCPUs (AMD EPYC).", "Our DFT code, r²SCAN DFPT Γ-point phonons, permittivity and Born charges with their ground state (11 atoms, 75 k-points, 75-point k-mesh for the density and further k-points of its own for the field's response): 20 s on 16 vCPUs (AMD EPYC).", "pydefect, finite-size charge corrections, 36 runs: 2 to 4 s each on 4 vCPUs (AMD EPYC), summing to 91 s.", "Its runs, timed or not, include those on the perfect crystal, and the semilocal search for the defect's structures."]}}